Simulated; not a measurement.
{"material": "amorphous P₀.₉La₀.₁O₂.₄ on GaN", "family": "amorphous insulators on GaN and silicon carbide", "design": {"channel": "GaN", "host": "P", "guest": "La", "share": 0.1, "nitrogen": 0}, "what": "one cell of amorphous P₀.₉La₀.₁O₂.₄", "formula": "La3O77P29", "method": "Quenched from the melt with the learned potential PET-MAD, which also gave the vibrations, and relaxed with its cell in r²SCAN (our DFT code). The gap with vibrations is from one snapshot, so its difference from the gap at rest is noisy. A gap is at Γ. It passes over one filled level for every 20 anions, and up to as many empty ones that are spread over fewer than ten atoms. The optical permittivity is from r²SCAN in VASP.", "check_against_measurements": {"summary": "Barriers for holes were compared with 18 photoemission values from three groups, mostly of simple oxides on GaN. A change of insulator within one group's values was 0.63 eV off, against 1.03 eV for predicting no change, but among the metal oxides alone it was hardly better than predicting no change. Barriers for electrons failed the same check (1.6 eV off, no better than no change), and oxynitrides, the interface's own dipole and the other properties are unchecked.", "properties": {"barrier for holes": {"bar": "missed, with an error in a change of 0.63 eV, where 0.5 was allowed and predicting no change gives 1.03", "least_change_taken_as_resolved": "0.65 eV"}}, "failed": {"barrier for electrons": "an error in a change of 1.63 eV, against a bar of 0.50 and 1.60 for predicting no change"}}, "known_limit": "Against 12 measured cases on GaN and SiC, ten of this method's conduction edges were within about 0.8 eV, as often high as low. MgO's was about 3 eV too low, and that of an oxide of Al and Ti 1.5 eV too high. So a change in the barrier for electrons between insulators was no better than predicting none.", "caveats": ["By our own rule, a cell is partly crystallised if its cations' strongest Bragg peak is over half a perfect crystal's. Glassy ones have 0.15 to 0.4 of it, and some lie between.", "The hybrid's gaps of these glasses can miss those of real films by about 2 eV either way. Silica's is 9.9 eV against a measured 8.9 (Afanas'ev and Stesmans, 2000), and MgO's barriers on GaN are 2.3 eV for holes and 0.1 for electrons, against a measured 1.2 and 2.8 (Supardan and colleagues, 2019)."], "quench_ps": 15.0, "partly_crystallised": false, "density_g_cm3": 2.488, "optical_permittivity_zz": 2.267, "gap_ev": {"r2scan": 4.676, "hse06": 6.201, "dielectric_dependent_pbe0": 9.021, "dielectric_dependent_pbe0_with_vibrations": 8.931}, "cations": {"La": {"anions_around": 7.0, "median_bond_angstrom": 2.472}, "P": {"anions_around": 4.0, "median_bond_angstrom": 1.566}}, "largest_force_left_ev_angstrom": 0.067, "structure_from_learned_potential": {"lattice_angstrom": [[11.816, 0.0, 0.0], [0.0, 11.816, 0.0], [0.0, 0.0, 11.816]], "sites_fractional": [["La", 0.7515, 0.69, 0.7834], ["O", 0.7636, 0.2599, 0.4541], ["O", 0.9141, 0.757, 0.1397], ["O", 0.8835, 0.4018, 0.3064], ["P", 0.5048, 0.6754, 0.3349], ["O", 0.8262, 0.6118, 0.2739], ["O", 0.2764, 0.3359, 0.5408], ["P", 0.5256, 0.1421, 0.1665], ["O", 0.8667, 0.5419, 0.8636], ["O", 0.4672, 0.4597, 0.6446], ["O", 0.0086, 0.2412, 0.8647], ["O", 0.5291, 0.5722, 0.2748], ["O", 0.3558, 0.094, 0.6696], ["P", 0.8013, 0.1367, 0.4715], ["O", 0.6305, 0.5837, 0.909], ["P", 0.148, 0.5059, 0.2842], ["O", 0.4304, 0.1071, 0.0916], ["O", 0.6453, 0.3437, 0.607], ["O", 0.3045, 0.0357, 0.2667], ["O", 0.9151, 0.5537, 0.4567], ["O", 0.9412, 0.3952, 0.9979], ["O", 0.6011, 0.3983, 0.8051], ["O", 0.2329, 0.5991, 0.2658], ["O", 0.093, 0.3604, 0.5815], ["P", 0.2698, 0.1156, 0.7554], ["O", 0.536, 0.0195, 0.9018], ["P", 0.1701, 0.9033, 0.7361], ["O", 0.7042, 0.0348, 0.7748], ["O", 0.9225, 0.1125, 0.4719], ["O", 0.7766, 0.7055, 0.4691], ["O", 0.899, 0.7776, 0.8985], ["O", 0.3797, 0.7083, 0.365], ["P", 0.4498, 0.2941, 0.3467], ["P", 0.8018, 0.0313, 0.6878], ["O", 0.2114, 0.5548, 0.5646], ["La", 0.3511, 0.9553, 0.9837], ["P", 0.1908, 0.0741, 0.2068], ["O", 0.1505, 0.1526, 0.5222], ["O", 0.1014, 0.4392, 0.8516], ["O", 0.4878, 0.2624, 0.2246], ["O", 0.8954, 0.6554, 0.6416], ["P", 0.6238, 0.8207, 0.1692], ["O", 0.8803, 0.0415, 0.1219], ["O", 0.7313, 0.41, 0.9765], ["P", 0.6656, 0.766, 0.5042], ["P", 0.5849, 0.4515, 0.681], ["O", 0.6445, 0.1435, 0.1355], ["O", 0.666, 0.5484, 0.6679], ["O", 0.0287, 0.5606, 0.2786], ["P", 0.0015, 0.851, 0.9102], ["P", 0.8296, 0.6698, 0.1513], ["O", 0.1635, 0.4181, 0.1886], ["P", 0.2752, 0.7378, 0.2799], ["O", 0.5657, 0.6952, 0.4539], ["O", 0.8358, 0.5609, 0.0763], ["P", 0.8812, 0.2123, 0.83], ["O", 0.3987, 0.9713, 0.4457], ["O", 0.946, 0.9807, 0.9233], ["O", 0.1547, 0.436, 0.3941], ["O", 0.1564, 0.0381, 0.7426], ["P", 0.9026, 0.6753, 0.5194], ["P", 0.4012, 0.0554, 0.3567], ["O", 0.7428, 0.1016, 0.5877], ["O", 0.8182, 0.3074, 0.7862], ["O", 0.3828, 0.1845, 0.3922], ["O", 0.5175, 0.4182, 0.0031], ["O", 0.0952, 0.8347, 0.9892], ["P", 0.8402, 0.4795, 0.9669], ["P", 0.0499, 0.3559, 0.924], ["O", 0.5485, 0.7869, 0.2716], ["O", 0.1925, 0.0273, 0.091], ["O", 0.671, 0.8802, 0.4317], ["O", 0.8343, 0.1549, 0.9399], ["O", 0.0012, 0.2645, 0.1876], ["P", 0.191, 0.4405, 0.5277], ["O", 0.7013, 0.7148, 0.1404], ["P", 0.7568, 0.9387, 0.3461], ["La", 0.0708, 0.9407, 0.4545], ["O", 0.9866, 0.7533, 0.4705], ["P", 0.114, 0.2933, 0.152], ["O", 0.8753, 0.9074, 0.3571], ["P", 0.6616, 0.351, 0.4774], ["O", 0.6492, 0.7903, 0.6235], ["O", 0.0975, 0.0499, 0.2871], ["O", 0.169, 0.8732, 0.6129], ["O", 0.8508, 0.9247, 0.6492], ["P", 0.9052, 0.519, 0.3296], ["O", 0.1881, 0.7985, 0.3459], ["O", 0.5601, 0.2813, 0.4236], ["P", 0.6436, 0.9622, 0.8775], ["O", 0.556, 0.8632, 0.0761], ["O", 0.3172, 0.7749, 0.169], ["O", 0.6403, 0.8411, 0.8467], ["O", 0.0503, 0.8637, 0.7827], ["O", 0.8969, 0.1127, 0.7389], ["O", 0.5114, 0.0593, 0.2821], ["O", 0.7046, 0.9132, 0.2263], ["P", 0.8541, 0.0343, 0.0028], ["O", 0.6868, 0.4595, 0.4267], ["O", 0.1322, 0.3074, 0.0195], ["P", 0.1792, 0.252, 0.5902], ["O", 0.7328, 0.0675, 0.3758], ["O", 0.7373, 0.9748, 0.9752], ["O", 0.2106, 0.2127, 0.1945], ["O", 0.2023, 0.2355, 0.7183], ["O", 0.2939, 0.119, 0.8796], ["O", 0.2673, 0.8717, 0.8111], ["P", 0.6036, 0.4599, 0.9263], ["O", 0.3852, 0.3978, 0.355]]}, "structure_after_r2scan": {"lattice_angstrom": [[11.482, 0.235, -0.419], [0.235, 11.994, -0.452], [-0.419, -0.452, 12.378]], "sites_fractional": [["La", 0.7918, 0.674, 0.7758], ["O", 0.7738, 0.2545, 0.4784], ["O", 0.868, 0.7632, 0.0829], ["O", 0.8261, 0.4406, 0.2606], ["P", 0.4989, 0.6793, 0.3354], ["O", 0.8681, 0.6505, 0.2519], ["O", 0.2722, 0.3427, 0.5568], ["P", 0.5159, 0.1557, 0.1644], ["O", 0.8671, 0.5303, 0.894], ["O", 0.4689, 0.5074, 0.6048], ["O", 0.0023, 0.2706, 0.8816], ["O", 0.5449, 0.5792, 0.2798], ["O", 0.3678, 0.1211, 0.6858], ["P", 0.8022, 0.1301, 0.4925], ["O", 0.6326, 0.611, 0.8794], ["P", 0.1549, 0.4712, 0.2891], ["O", 0.4327, 0.1274, 0.0699], ["O", 0.6254, 0.3501, 0.5963], ["O", 0.2953, 0.03, 0.3357], ["O", 0.9339, 0.5585, 0.4203], ["O", 0.8908, 0.382, 0.0258], ["O", 0.5655, 0.4297, 0.7779], ["O", 0.2366, 0.5598, 0.2681], ["O", 0.0775, 0.355, 0.565], ["P", 0.2645, 0.1292, 0.7484], ["O", 0.5478, 0.9959, 0.8883], ["P", 0.1937, 0.9086, 0.7067], ["O", 0.7164, 0.0374, 0.7778], ["O", 0.9255, 0.0947, 0.4915], ["O", 0.7736, 0.6904, 0.4532], ["O", 0.9709, 0.7604, 0.8722], ["O", 0.3694, 0.6949, 0.3637], ["P", 0.4524, 0.3098, 0.3443], ["P", 0.8119, 0.0362, 0.6946], ["O", 0.1783, 0.5523, 0.5855], ["La", 0.354, 0.9689, 0.9635], ["P", 0.2065, 0.0281, 0.2286], ["O", 0.1639, 0.1538, 0.5074], ["O", 0.1015, 0.4366, 0.9921], ["O", 0.4646, 0.2741, 0.222], ["O", 0.9036, 0.6249, 0.6146], ["P", 0.5942, 0.8261, 0.1846], ["O", 0.9375, 0.0375, 0.0946], ["O", 0.6878, 0.4278, 0.9554], ["P", 0.6735, 0.7637, 0.503], ["P", 0.579, 0.4727, 0.6604], ["O", 0.6421, 0.1547, 0.1614], ["O", 0.6846, 0.5429, 0.6674], ["O", 0.0301, 0.5129, 0.2519], ["P", 0.0436, 0.8597, 0.8765], ["P", 0.8088, 0.6822, 0.1371], ["O", 0.1822, 0.3639, 0.216], ["P", 0.2558, 0.7, 0.2767], ["O", 0.5577, 0.7131, 0.4533], ["O", 0.7879, 0.5633, 0.081], ["P", 0.8792, 0.2183, 0.8401], ["O", 0.4824, 0.0227, 0.4542], ["O", 0.9486, 0.9691, 0.8915], ["O", 0.1543, 0.4371, 0.4053], ["O", 0.1656, 0.04, 0.7057], ["P", 0.9063, 0.6635, 0.5053], ["P", 0.4207, 0.0779, 0.3661], ["O", 0.7454, 0.1063, 0.6012], ["O", 0.7923, 0.2995, 0.803], ["O", 0.3891, 0.2079, 0.3886], ["O", 0.4735, 0.4941, 0.9538], ["O", 0.1467, 0.8841, 0.9516], ["P", 0.8072, 0.4789, 0.9775], ["P", 0.0213, 0.3477, 0.9923], ["O", 0.5172, 0.7927, 0.2752], ["O", 0.2646, 0.9739, 0.1359], ["O", 0.6776, 0.8773, 0.4435], ["O", 0.8542, 0.1532, 0.9403], ["O", 0.0094, 0.2625, 0.2785], ["P", 0.175, 0.4402, 0.5363], ["O", 0.6802, 0.7218, 0.1689], ["P", 0.7442, 0.937, 0.3594], ["La", 0.0684, 0.9209, 0.4412], ["O", 0.9789, 0.7569, 0.4849], ["P", 0.0979, 0.2552, 0.2009], ["O", 0.8663, 0.9019, 0.3503], ["P", 0.672, 0.3538, 0.4821], ["O", 0.6784, 0.7819, 0.6202], ["O", 0.0979, 0.9909, 0.27], ["O", 0.1898, 0.8655, 0.5902], ["O", 0.8649, 0.932, 0.6513], ["P", 0.901, 0.5306, 0.2968], ["O", 0.1607, 0.7543, 0.3391], ["O", 0.5806, 0.2917, 0.3985], ["P", 0.6681, 0.9581, 0.8688], ["O", 0.5316, 0.8659, 0.0882], ["O", 0.289, 0.7277, 0.1715], ["O", 0.6972, 0.8407, 0.8353], ["O", 0.0777, 0.8695, 0.7543], ["O", 0.9075, 0.1227, 0.748], ["O", 0.4833, 0.071, 0.258], ["O", 0.6711, 0.9216, 0.2482], ["P", 0.8821, 0.0315, 0.9862], ["O", 0.7139, 0.4573, 0.4506], ["O", 0.0566, 0.255, 0.0761], ["P", 0.1751, 0.2533, 0.5818], ["O", 0.7238, 0.0645, 0.3978], ["O", 0.7531, 0.99, 0.9745], ["O", 0.1939, 0.1604, 0.2039], ["O", 0.1829, 0.2395, 0.7063], ["O", 0.2691, 0.1299, 0.8696], ["O", 0.2992, 0.8881, 0.7805], ["P", 0.5752, 0.5026, 0.8927], ["O", 0.3908, 0.4153, 0.3677]]}, "run_times": ["r²SCAN and HSE06 on the channel's crystal in our DFT code (4 atoms): 11 s on 16 vCPUs (Intel Xeon).", "melt, quench and vibrations of the glass with PET-MAD, 6 runs (109 atoms): 1,582 to 3,627 s each on 4 vCPUs (AMD EPYC).", "r²SCAN relaxation of the glass in our DFT code, 6 runs (109 atoms): 420 to 854 s each on 16 vCPUs (AMD EPYC, Intel Xeon).", "levels of the glass in our DFT code, once with HSE06 and twice with dielectric-dependent PBE0, 6 runs (109 atoms): 390 to 1,161 s each on 16 vCPUs (Intel Xeon).", "melt and quench of the insulator on the channel with PET-MAD, 10 runs (286 atoms): 1,241 to 1,899 s each on 16 vCPUs (AMD EPYC).", "r²SCAN relaxation of the stack in our DFT code, 10 runs (376 atoms): 629 to 1,102 s each on 16 vCPUs (Intel Xeon)."]}